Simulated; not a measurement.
{"material": "amorphous Sn₈₀Zr₁₄Ge₆ oxide", "nominal_atomic_percent": {"Ge": 2.0, "O": 66.67, "Sn": 26.67, "Zr": 4.67}, "how_its_cells_were_made": "The learned potential PET-MAD-S 1.6 cooled 6 melts of about 101 atoms (starting temperature 3200 to 3700 K) at 69 to 81 K/ps, with its pressure corrected to DFT's, to 45% of their starting temperature, and then to 300 K in a few ps. VASP, in r²SCAN+rVV10 without spin, then relaxed each glass's atoms and volume at 0 K. Springs kept the hot anions from pairing. So fast a quench leaves more disorder than a real glass has, and the composition may really crystallise or unmix.", "cells": 6, "density": {"method": "The volume that VASP's r²SCAN+rVV10 gave after the learned potential's quench.", "known_error": "It was 4% from the measured density (root mean square) in 45 oxide glasses and dense films.", "g_per_cm3": 6.32}, "thermal_conductivity": {"method": "Calculated by the harmonic theory of Allen and Feldman, in r²SCAN+rVV10 without spin, by our plane-wave PAW DFT code. That relaxed each cell's atoms again at its volume, to 0.003 eV/Å, and found its force constants by perturbation theory, at 500 eV and Γ. They were interpolated to 4×4×4 wavevectors, with the long-ranged forces of the Born charges. A mode's diffusivity sums its couplings to the others by the heat flux, and we gave that sum's delta function a Gaussian's standard deviation of 1.1 meV, which is four spacings of the lower half of the modes. The modes have Bose–Einstein statistics, and the structure is frozen at every temperature. Anharmonicity, the long free paths of sound waves, any electrons' heat and a film's interfaces are left out.", "known_error": "It usually reads low, and it failed its check on films. For about 55 bulk oxide glasses at room temperature, it gave a median 0.8 of the measured value, and 0.65 to 1.1 for eight in ten. About a quarter of those were measured as diffusivities, which we multiplied by our own heat capacities. For 19 oxide and nitride films the median was 0.8 too, but that range was 0.5 to 1.6, and it predicted the changes between one laboratory's films no better than assuming none. In–Zn and In–Ga–Zn oxides read 0.45 to 0.75, and no oxide of Hf or Zr could be checked. Other temperatures are nearly unchecked, and the cold values can be much lower still, as Si₃N₄'s was at 100 K.", "numerical_tests": "In tests on three to fourteen oxide cells each, other k-points, a higher cutoff or HSE06 moved the value at 300 K by under 2%. Twice the atoms moved Al₂O₃'s by 2%, and SiO₂'s by −1 ± 8%. VASP's force constants, with our own sum, agreed within 3% in two cells.", "cautions": ["Some of these results are doubtful; see the notes after them."], "at_300_k_w_per_m_k": 0.839, "its_standard_error_over_the_cells": 0.02, "by_cell_at_300_k_w_per_m_k": {"1": 0.866, "2": 0.895, "3": 0.793, "4": 0.888, "5": 0.829, "6": 0.76}, "thermal_diffusivity_at_300_k_mm2_per_s": 0.341, "by_temperature_w_per_m_k": {"100 K": 0.436, "150 K": 0.592, "200 K": 0.703, "250 K": 0.782, "300 K": 0.839, "400 K": 0.908, "500 K": 0.947, "600 K": 0.97}, "notes_on_the_results": {"cautions": ["In cells 3 and 5, some interpolated modes away from Γ are imaginary, and are left out.", "In cell 3, halving or doubling the Gaussian changes the value at 100 K by 10%."]}}, "minimum_thermal_conductivity": {"method": "Cahill and Pohl's formula, for comparison, with the speeds of sound from Voigt's averages of VASP's r²SCAN+rVV10 elastic constants. For those a learned potential proposed how the ions follow a strain.", "known_error": "For about 75 oxides and nitrides, the value at 300 K was a median 1.0 times the measured one, and 0.7 to 1.6 for eight in ten. Such cells' Young's moduli average about a fifth under the measured ones, so the speeds are probably a tenth low.", "longitudinal_and_transverse_speeds_km_per_s": [5.33, 2.74], "at_300_k_w_per_m_k": 0.98, "at_high_temperature_w_per_m_k": 1.1}, "thermodynamics": {"method": "Our harmonic sums over the same r²SCAN+rVV10 modes of our DFT code, at constant volume.", "known_error": "They weren't checked against measurements. They leave out anharmonicity, expansion, the glass transition and the configurational entropy.", "heat_capacity_j_per_g_k": {"100 K": 0.158, "150 K": 0.239, "200 K": 0.304, "250 K": 0.352, "300 K": 0.388, "400 K": 0.434, "500 K": 0.461, "600 K": 0.477}, "vibrational_entropy_at_300_k_j_per_k_and_mole_of_atoms": 19.3, "zero_point_energy_mev_per_atom": 69.6}, "vibrations": {"method": "Our sums over the same harmonic r²SCAN+rVV10 modes and Allen–Feldman diffusivities of our DFT code, with the cells pooled. A participation ratio is 1 where all atoms share a mode's energy equally.", "known_error": "They weren't checked against measurements. In four cells of various glasses, VASP's wavenumbers agreed within about 5 cm⁻¹ (root mean square). So small a cell describes the lowest band poorly, and overstates a localised mode's participation ratio.", "columns": ["per cent of the modes", "their mean diffusivity in mm²/s", "per cent of the conductivity at 300 K", "their mean participation ratio at Γ", "per cent of the infrared intensity at Γ, by the Born charges of every cell"], "by_wavenumber_per_cm": {"0 to 50": [1.4, 1.085, 5.8, 0.15, 0.2], "50 to 100": [6.3, 0.56, 13.7, 0.27, 1.1], "100 to 150": [9.4, 0.442, 15.8, 0.31, 1.8], "150 to 200": [9.7, 0.408, 14.6, 0.38, 4.0], "200 to 250": [9.4, 0.344, 11.5, 0.4, 6.3], "250 to 300": [8.5, 0.275, 8.0, 0.39, 7.9], "300 to 350": [6.7, 0.235, 5.1, 0.36, 10.0], "350 to 400": [5.7, 0.23, 4.0, 0.31, 9.4], "400 to 450": [5.9, 0.244, 4.0, 0.28, 9.7], "450 to 500": [6.5, 0.264, 4.4, 0.29, 12.1], "500 to 550": [6.1, 0.276, 4.0, 0.28, 10.5], "550 to 600": [5.4, 0.269, 3.1, 0.25, 8.8], "600 to 650": [4.9, 0.263, 2.5, 0.22, 6.5], "650 to 700": [4.8, 0.232, 1.9, 0.21, 4.1], "700 to 750": [4.2, 0.16, 1.1, 0.15, 2.9], "750 to 800": [3.4, 0.089, 0.4, 0.09, 2.7], "800 to 850": [1.2, 0.047, 0.1, 0.04, 1.1], "850 to 900": [0.4, 0.027, 0.0, 0.02, 0.7], "900 to 950": [0.1, 0.047, 0.0, 0.03, 0.1], "950 to 1000": [0.1, 0.019, 0.0, 0.01, 0.1]}}, "dielectric_response": {"method": "Perturbation theory in r²SCAN+rVV10 by our DFT code, on a shifted 2×2×2 mesh, with the ions' part from the harmonic modes at Γ. One soft mode can dominate that part in a cell, so these are medians over every cell.", "known_error": "These weren't themselves checked against measurements. In 356 oxide cells both constants were a median 2% above those of a method in VASP, whose static constant erred by about 25% against measured oxides. That one was 1.6 to 1.8 times too high for five of nine films with much La or Zr, and only 0.4 to 0.6 of the four highest measured constants, those of Nb₂O₅, SrTa₂O₆, LaLuO₃ and a bismuth borate.", "electronic_dielectric_constant": 4.33, "static_dielectric_constant": 16.6, "mean_born_charges_e": {"Ge": 3.64, "O": -2.14, "Sn": 4.19, "Zr": 5.01}}, "run_times": ["r²SCAN+rVV10 relaxation, perturbation theory with a field and Allen–Feldman sums in our DFT code, 6 runs (99 to 102 atoms): 593 to 636 s each on 16 vCPUs (AMD EPYC)."]}